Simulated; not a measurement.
{"formula": "CuPd2F6", "space_group": "P4_2/mnm", "property": "Bader charges", "method": {"name": "r²SCAN+U (U = 3 eV on Cu), with Bader's analysis of the density", "program": "our DFT code", "known_error": "In our tests on over 100 crystals, our DFT code's and VASP's mean charges of an element differed by 0.01 e in the median, and by about 0.3 e at most, in perchlorates, where our DFT code's match a calculation with all the electrons."}, "notes": ["A Bader charge is not an oxidation state: in a salt it's usually smaller, and in an alloy it also counts how the atoms share the space.", "Our own script averages the atoms' charges, and gives any maximum of the density on a bond between two like atoms of a non-metal or metalloid to those atoms.", "The remaining notes are on the crystal's structure and ground state.", "r²SCAN+U can choose the wrong magnetic order, or give one to a crystal that really has none.", "Where Cu is beyond divalent, the gap and the moments can be false: r²SCAN with a U gave both to LaCuO₃, whose films are paramagnetic metals (Wang et al., arXiv:2504.07369, 2025)."], "caution": "The crystal's structure or ground state is in some doubt; see the notes after the results.", "structure": {"cell": {"a": 4.854, "c": 9.958}, "sites": [["Cu", "2a", 0, 0, 0], ["Pd", "4e", 0, 0, 0.3354], ["F", "4f", 0.2804, 0.2804, 0], ["F", "8j", 0.3093, 0.3093, 0.3368]], "relaxed_in": "r²SCAN+U (U = 3 eV on Cu)", "starting_structure": "a calculated one from the Alexandria database"}, "values": {"mean_charges_e": {"Cu": 1.45, "Pd": 1.34, "F": -0.69}, "mean_basin_volumes_Å3": {"Cu": 9.1, "Pd": 14.7, "F": 13.1}}, "ground_state": {"method": "r²SCAN+U", "program": "our DFT code", "energy_above_hull_meV_per_atom": 23, "magnetic_order": "antiferromagnetic"}, "notes_on_the_results": {"notes": ["The remaining notes are on the crystal's structure and ground state.", "The crystal has moments on Pd, which has no U, and in our tests on such compounds the gap in r²SCAN+U was typically a third of HSE06's."]}, "run_times": {"this_property": ["Our DFT code, r²SCAN+U single point with Bader charges (18 atoms, 192 k-points, spin-polarised): 29 s on 16 vCPUs (AMD EPYC)."]}}